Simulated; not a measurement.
{"formula": "Ce2NCl2F", "space_group": "Ibam", "property": "band gap and magnetic moments under pressure", "method": {"name": "r²SCAN+U (U = 1 eV on Ce), from cells of slightly less and more volume with the shape and atoms relaxed, at 0 K", "program": "dft", "known_error": "In our tests of r²SCAN on nine mostly stiff crystals without moments, the gap's dE/d ln V was on average 1.0 eV from the measured one and its dE/dP 7 meV per GPa, though a soft crystal's error per GPa can be many times that, and those tests say nothing of a magnet's slopes."}, "notes": ["The remaining notes are on the crystal's structure and ground state.", "In our tests on UO₂, CeO₂ and CeF₃, the gap in r²SCAN+U was about 1 to 3 eV too narrow (against the measured gaps in Chen and Kaltsoyannis, J. Phys. Chem. C 126, 11426, 2022; Lukens et al., Chemical Science, 2023; and Itoh et al., Journal of Luminescence, 2009).", "r²SCAN+U can choose the wrong magnetic order, or give one to a crystal that really has none."], "caution": "The crystal's structure or ground state is in some doubt; see the notes after the results.", "structure": {"cell": {"a": 5.887, "b": 13.796, "c": 5.86}, "sites": [["Ce", "8j", 0.2154, 0.0904, 0], ["N", "4a", 0, 0, 0.25], ["Cl", "8j", 0.2261, 0.3168, 0], ["F", "4b", 0.5, 0, 0.25]], "relaxed_in": "r²SCAN+U (U = 1 eV on Ce)", "starting_structure": "a calculated one, made by putting other elements into a structure from the Materials Project or the Crystallography Open Database and relaxing it with the learned potential PET-OMat"}, "values": {"gap_slope_with_pressure_meV_per_GPa": -59.0, "gap_slope_with_log_volume_eV": 3.95, "least_direct_gap_slope_with_log_volume_eV": 3.95, "log_moment_slope_with_log_volume": 0.04, "hydrostatic_bulk_modulus_GPa": 67.0}, "ground_state": {"method": "r²SCAN+U", "program": "dft", "energy_above_hull_meV_per_atom": 0, "band_gap_eV": 1.39, "magnetic_order": "antiferromagnetic", "kind_of_order_is_decided_in_this_method": false}, "notes_on_the_results": {"notes": ["With 2% less and more volume (steps of 0.02 in ln V), and the shape and atoms relaxed, in the same magnetic order, the pressure changes by +1.42 and −1.26 GPa, which is a bulk modulus of 67.0 GPa. Each 1% of volume changes a by 0.29%, b by 0.48% and c by 0.23%.", "The r²SCAN+U gap changes by −83 meV when squeezed and by +75 meV when stretched, so dE/d ln V is 3.95 eV and dE/dP is −59.0 meV per GPa.", "The gap stays direct, so the least direct gap has nearly the same slope.", "The integral of the spin density's size, which is 0.36 μB per atom, changes by −0.08% when squeezed and by +0.07% when stretched, so d ln m/d ln V is 0.04.", "The remaining notes are on the crystal's structure and ground state.", "The magnetic order is undecided, since the lowest states are too close to rank with confidence."]}, "run_times": {"this_property": ["r²SCAN+U relaxation in a fixed cell, 6 runs (24 atoms, 80 k-points, spin-polarised): from 1.8 min (3 steps) to 9.3 min (4 steps) on 16 vCPUs, summing to 36 min.", "r²SCAN+U single point with band energies, 3 runs (24 atoms, 80 k-points, bands at 24 k-points, spin-polarised): 2.5 to 3.3 min each on 16 vCPUs (Intel Xeon), summing to 9.1 min.", "Together these used 12 vCPU-hours."]}}